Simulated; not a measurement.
{"formula": "Sr4RhTaO8", "space_group": "Cmmm", "property": "point defect", "of": {"defect": "N on O's site", "site": ["O", "8o", 0.2529, 0, 0.2539]}, "method": {"name": "HSE06 supercell at one k-point, with the atoms held where r²SCAN left them after a search in PBEsol, and corrected for its size", "program": "VASP 6.6.1, with our DFT code for the band gap and the permittivities, and pydefect 0.10.1 for the correction"}, "notes": ["VASP then ran HSE06 on four of the defect's structures and on the perfect cell, with the atoms held. Those are the states that were stable in r²SCAN or might become so, and the hybrid hasn't tested any other charge. The valence-band top is the perfect cell's highest level, moved by r²SCAN's step from its k-point to the true top, and the gap of 3.5 eV is HSE06's by our DFT code. These values leave out spin–orbit coupling, which hardly changes the ground state's gap.", "Each charge's spin was chosen at a k-point that splits degenerate levels, and in PBEsol unless another came close there, so a higher one may be the true one. Only the nearest neighbours are listed, so longer bonds may be left out.", "In such a compound of Rh and Ta, HSE06's gap may be too wide as well as too narrow, and the levels' depths err with it.", "The remaining notes are on the crystal's structure and ground state.", "In our tests on compounds of Rh, Ir, Pd, Pt or Au with oxygen or a halogen, the gap in r²SCAN was typically 30 to 50% narrower than HSE06's, which may itself be too wide."], "caution": "Some of these results are doubtful; see the notes after them.", "structure": {"cell": {"a": 5.574, "b": 12.697, "c": 5.568}, "sites": [["Sr", "4i", 0, 0.3524, 0], ["Sr", "4j", 0, 0.1453, 0.5], ["Rh", "2a", 0, 0, 0], ["Ta", "2c", 0.5, 0, 0.5], ["O", "4i", 0, 0.1642, 0], ["O", "4j", 0, 0.34, 0.5], ["O", "8o", 0.2529, 0, 0.2539]], "relaxed_in": "r²SCAN", "starting_structure": "a guess, made by putting other elements into another crystal's structure, and relaxing or resizing it with learned potentials"}, "values": {"host_band_gap_eV": 3.5, "stable_charges": [1, 0, -1], "transition_levels": [{"charges": "+1/0", "above_valence_band_eV": 0.53, "below_conduction_band_eV": 2.97}, {"charges": "0/-1", "above_valence_band_eV": 0.91, "below_conduction_band_eV": 2.59}]}, "ground_state": {"method": "r²SCAN", "program": "our DFT code", "energy_above_hull_meV_per_atom": 0, "magnetic_order": "none"}, "notes_on_the_results": {"notes": ["Charges from +1 to −1 were calculated, in a supercell of 84 atoms whose images lie 11.1 Å apart. There, at one mean-value k-point, away from Γ, VASP relaxed eleven defect structures with PBEsol, and then, with r²SCAN, the best at each charge that the defect held. A relaxation stops, often at its first step in the second functional, once it is predicted to gain under 4 meV more in the first or 8 meV in the second, and that gain is counted. One that runs out of steps may have up to 50 meV left. The size correction (after Kumagai and Oba) uses a static permittivity of 13 to 21 by axis. Of three sites it is on the one that is lowest at a charge of −1, by 0.80 and 1.02 eV in PBEsol. Its other charges were started only there, and on another site its levels may differ.", "As the Fermi level rises through the gap, the defect's charge goes from +1 to 0, then −1. (+1/0) lies 0.53 eV above the valence-band top and 2.97 eV below the conduction-band bottom. (0/−1) lies 0.91 eV above the valence-band top and 2.59 eV below the conduction-band bottom.", "Counting from the valence-band top, the study from r²SCAN's energies, in the same gap, has (+1/0) at 0.91 eV; (0/−1) at 1.25 eV.", "At a charge of −1, it has 1 Ta at 1.87 Å and 1 Rh at 1.94 Å, where O had 1 Ta at 1.94 Å and 1 Rh at 2.00 Å. At a charge of 0, with one unpaired electron and 72% of the atoms' spin on one Rh and one N, it has 1 Rh at 1.89 Å, 1 Ta at 1.93 Å and 4 Sr at 2.74 Å, where O had 1 Ta at 1.94 Å, 1 Rh at 2.00 Å and 4 Sr at 2.70 to 2.72 Å. At a charge of +1, with two unpaired electrons and 72% of the atoms' spin on one Rh and one N, it has 1 Rh at 1.83 Å and 1 Ta at 2.00 Å, where O had 1 Ta at 1.94 Å and 1 Rh at 2.00 Å.", "At a charge of +1, HSE06 leaves a force of 2.0 eV/Å, net of any in the perfect cell, on an atom, so that state might gain up to some tenths of an eV by relaxing."], "on_the_method": {"known_error": "Only two deep acceptors' levels were checked, which were 0.06 and 0.13 eV deeper than measured."}}, "run_times": {"this_property": ["Our DFT code, r²SCAN single point (14 atoms, 48 k-points): 13 s on 4 vCPUs (Intel Xeon).", "Our DFT code, HSE06 single point with band energies (14 atoms, 48 k-points, bands at 3 k-points): 2.2 min on 16 vCPUs (Intel Xeon).", "Our DFT code, r²SCAN single point with band energies (14 atoms, 162 k-points, bands at 4 k-points): 22 s on 4 vCPUs (Intel Xeon).", "Our DFT code, r²SCAN DFPT Γ-point phonons, permittivity and Born charges with their ground state (14 atoms, 96 k-points, further k-points of its own for the field's response): 52 s on 16 vCPUs (AMD EPYC).", "pydefect, finite-size charge corrections, 18 runs: 2 to 4 s each on 4 vCPUs (Intel Xeon), summing to 46 s.", "Its runs, timed or not, include those on the perfect crystal, and the semilocal search for the defect's structures."]}}